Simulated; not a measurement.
{"material": "amorphous Si₀.₉Zr₀.₁O₂ on monolayer WS₂", "family": "amorphous insulators on monolayer channels", "design": {"channel": "WS2", "host": "Si", "guest": "Zr", "share": 0.1, "nitrogen": 0}, "what": "one periodic stack of amorphous Si₀.₉Zr₀.₁O₂ and monolayer WS₂, with two interfaces", "formula": "W12Zr4H8O86S24Si37", "method": "A stack is periodic, with one perfect trigonal prismatic sheet of 12 formula units between the two faces of a film of the insulator. The film was melted and quenched alone by the learned potential PET-MAD, with every mass set to 25 u, and four hydrogens on each face, which extra anions balance (two H₂O in an oxide). Restraints kept it within 21 Å, the anions apart, and each hydrogen on an anion near its face. That potential, with D3's dispersion, laid the sheet on the film and set the stack's height. Then r²SCAN+rVV10 relaxed its atoms for up to about eight steps at Γ, and r²SCAN at one other k-point lined up the sheet and the film's middle by the potentials at their atoms. The insulator's edges are medians over 6 cells of the glass alone, which PET-MAD quenched and r²SCAN relaxed. They are from PBE0 with 1/ε∞ of exact exchange, in one snapshot of PET-MAD's zero-point and 300 K vibrations. The sheet is cut from the 2H crystal, as r²SCAN+rVV10 relaxes that. Its edges are the free sheet's in HSE06, each moved as spin–orbit coupling moves r²SCAN's. The code is our DFT code, but for the crystal, the spin–orbit shifts and the glass's ε∞, which are VASP's.", "check_against_measurements": {"summary": "This method failed its check, against 20 barriers for holes by photoemission on MoS₂ and WS₂ of one or more layers. A change of insulator was 1.31 eV off (root mean square), where 0.5 was allowed and predicting no change gives 1.28. The values were 1.0 eV off, and the worst, one each of TiO₂ and ZnO, 2.5 eV. Three changes of channel on silica were 0.95 eV off, against 0.57. Six conduction edges by internal photoemission were from 0.4 eV too low to 1.4 eV too high. These figures are from before hydrogen was tethered to the anions in the melt. The channel's gap, which the barrier for electrons subtracts, is unchecked, as are the density, the permittivity and the bonds.", "properties": {}}, "caveats": ["The barriers rest on the dipoles of the film's faces, which the potential and the assumed amount of hydrogen set, and the standard errors leave that out. The potential feels no long-range field, and nothing keeps a film unpolarised. So a stack's barriers are for the film's middle, between faces whose own can differ by 2 eV. An insulator that is grown on a sheet may meet it quite differently, and its screening of the sheet's gap isn't included.", "A stack has a gap if r²SCAN gives it over 0.3 eV at its one k-point. The others are averaged in, and the mean is unsound if they are the majority.", "By our own rule, a cell is partly crystallised if its cations' strongest Bragg peak is over half a perfect crystal's. Glassy ones have 0.15 to 0.4 of it, and some lie between.", "The hybrid's gaps of these glasses can miss those of real films by about 2 eV either way. Silica's is 9.9 eV against a measured 8.9 (Afanas'ev and Stesmans, 2000).", "The quick quench leaves defects in some films, such as molecules of water, or silicon with under four anions."], "against_photoemission": "This very pair wasn't compared. In the check's SiO₂ on monolayer WS₂, the barrier for holes is 0.97 eV above one group's measured value. In the check's SiO₂ on multilayer WS₂, the insulator's conduction edge over the channel's valence edge is 0.59 eV above one group's measured value, and the barrier for holes is 0.85 eV above one group's measured value. This design may miss by another amount.", "this_stack": {"electron_barrier_ev": 3.721, "hole_barrier_ev": 3.581, "r2scan_gap_at_one_k_point_ev": 2.467}, "mean_of_all_stacks": {"electron_barrier_ev": 2.799, "hole_barrier_ev": 4.501, "percent_with_a_gap": 100.0}, "partly_crystallised": false, "strongest_bragg_peak_of_the_cations": 0.196, "closest_pair_across_without_hydrogen": {"atoms": "S–O", "angstrom": 2.86}, "hydrogens_on_no_anion": 0, "oxygens_with_two_or_more_hydrogens": 0, "silicons_with_under_four_anions": 0, "quench_ps": 13.8, "structure_from_learned_potential": {"lattice_angstrom": [[10.97, 0.0, 0.0], [-5.485, 9.5, 0.0], [0.0, 0.0, 27.687]], "sites_fractional": [["W", 0.1941, 0.6708, 0.0557], ["S", 0.8592, 0.3368, 0.9999], ["S", 0.8594, 0.3378, 0.1125], ["W", 0.3601, 0.004, 0.056], ["S", 0.0264, 0.6698, 0.9993], ["S", 0.0277, 0.6713, 0.1113], ["W", 0.1939, 0.1703, 0.0559], ["S", 0.8588, 0.8365, 0.9999], ["S", 0.8608, 0.8369, 0.1125], ["W", 0.3594, 0.5032, 0.0566], ["S", 0.0258, 0.1697, 0.9999], ["S", 0.0272, 0.1707, 0.1119], ["W", 0.5264, 0.8375, 0.0567], ["S", 0.1931, 0.503, 0.0002], ["S", 0.1924, 0.5043, 0.1125], ["W", 0.5255, 0.3361, 0.0558], ["S", 0.1935, 0.0038, 0.9992], ["S", 0.1927, 0.0035, 0.1122], ["W", 0.6935, 0.6694, 0.0567], ["S", 0.3594, 0.3378, 0.9995], ["S", 0.3595, 0.3367, 0.1126], ["W", 0.8591, 0.0032, 0.0564], ["S", 0.5282, 0.6706, 0.0013], ["S", 0.5265, 0.6705, 0.1131], ["W", 0.6925, 0.1701, 0.0564], ["S", 0.3611, 0.8377, 0.9998], ["S", 0.3591, 0.8371, 0.1126], ["W", 0.8588, 0.5034, 0.056], ["S", 0.527, 0.17, 0.9994], ["S", 0.5261, 0.1706, 0.1126], ["W", 0.027, 0.8374, 0.0556], ["S", 0.6928, 0.5038, 0.9995], ["S", 0.6912, 0.5018, 0.112], ["W", 0.0261, 0.3373, 0.0561], ["S", 0.6926, 0.0032, 0.0002], ["S", 0.6932, 0.0042, 0.1129], ["Si", 0.2348, 0.7259, 0.355], ["O", 0.4115, 0.6728, 0.8194], ["O", 0.5296, 0.3987, 0.3773], ["Si", 0.8672, 0.0843, 0.5501], ["O", 0.9157, 0.1695, 0.2181], ["O", 0.1499, 0.2547, 0.2729], ["O", 0.5589, 0.3983, 0.5631], ["O", 0.1898, 0.3246, 0.3661], ["Si", 0.3014, 0.527, 0.7937], ["Si", 0.2847, 0.4819, 0.6382], ["O", 0.5105, 0.8847, 0.6232], ["Si", 0.7648, 0.8405, 0.7097], ["O", 0.1421, 0.9576, 0.4024], ["O", 0.4111, 0.2051, 0.76], ["O", 0.1496, 0.4286, 0.4473], ["Si", 0.7059, 0.0761, 0.3467], ["O", 0.0245, 0.3469, 0.9001], ["Si", 0.322, 0.9522, 0.844], ["O", 0.8203, 0.983, 0.7425], ["O", 0.0485, 0.6082, 0.7043], ["O", 0.5722, 0.681, 0.5381], ["Si", 0.5068, 0.5518, 0.7159], ["Si", 0.581, 0.1561, 0.6757], ["Si", 0.6089, 0.0648, 0.8582], ["O", 0.542, 0.8998, 0.5275], ["O", 0.0323, 0.1523, 0.5616], ["O", 0.7839, 0.0855, 0.5986], ["Si", 0.4162, 0.7589, 0.8672], ["O", 0.8604, 0.5784, 0.1981], ["Si", 0.5645, 0.5237, 0.4152], ["Si", 0.7992, 0.52, 0.8277], ["Si", 0.3371, 0.0393, 0.7421], ["Si", 0.9088, 0.6199, 0.342], ["O", 0.3561, 0.9521, 0.7866], ["O", 0.7381, 0.88, 0.6564], ["O", 0.9425, 0.3377, 0.7316], ["O", 0.6443, 0.6737, 0.3859], ["O", 0.8287, 0.5668, 0.2906], ["Si", 0.8727, 0.3335, 0.5108], ["O", 0.2952, 0.8417, 0.3984], ["O", 0.257, 0.5951, 0.3693], ["Si", 0.083, 0.4849, 0.7185], ["O", 0.2954, 0.8029, 0.8655], ["O", 0.1786, 0.5425, 0.7679], ["O", 0.7386, 0.1785, 0.8918], ["O", 0.9202, 0.7711, 0.3496], ["O", 0.2887, 0.599, 0.6039], ["O", 0.4204, 0.1217, 0.3937], ["O", 0.6, 0.2325, 0.6256], ["O", 0.3861, 0.4844, 0.7571], ["O", 0.3141, 0.2041, 0.3259], ["O", 0.6333, 0.3572, 0.2308], ["Si", 0.1683, 0.2078, 0.3262], ["Si", 0.6716, 0.9709, 0.6354], ["Si", 0.5721, 0.334, 0.7515], ["Si", 0.7174, 0.8344, 0.4064], ["O", 0.5546, 0.0027, 0.3201], ["O", 0.6798, 0.0802, 0.682], ["O", 0.5796, 0.4544, 0.7166], ["O", 0.849, 0.3744, 0.4571], ["O", 0.5021, 0.1477, 0.5375], ["O", 0.1849, 0.9635, 0.855], ["Si", 0.4393, 0.9253, 0.2776], ["O", 0.289, 0.6426, 0.5094], ["O", 0.6548, 0.5237, 0.4627], ["O", 0.422, 0.0465, 0.6927], ["O", 0.2655, 0.1485, 0.5484], ["O", 0.8307, 0.1535, 0.3061], ["Si", 0.4576, 0.2446, 0.3542], ["Si", 0.0907, 0.2873, 0.859], ["Si", 0.9984, 0.9228, 0.3766], ["O", 0.3814, 0.6572, 0.9134], ["O", 0.7279, 0.2003, 0.3839], ["O", 0.4813, 0.8512, 0.2351], ["Si", 0.6089, 0.2844, 0.5684], ["Si", 0.882, 0.3015, 0.868], ["Si", 0.8305, 0.2181, 0.2539], ["O", 0.7461, 0.5794, 0.8718], ["O", 0.2599, 0.383, 0.5243], ["O", 0.6669, 0.1479, 0.2378], ["O", 0.8228, 0.4882, 0.3788], ["O", 0.8848, 0.905, 0.417], ["O", 0.3023, 0.002, 0.4757], ["Si", 0.1868, 0.4792, 0.5023], ["O", 0.3047, 0.8006, 0.3039], ["O", 0.9123, 0.6443, 0.7938], ["Zr", 0.7986, 0.1498, 0.7504], ["O", 0.0698, 0.6578, 0.3436], ["O", 0.8747, 0.7841, 0.7058], ["O", 0.7998, 0.9247, 0.5317], ["O", 0.2318, 0.3997, 0.8332], ["O", 0.0353, 0.4286, 0.5287], ["O", 0.2812, 0.9071, 0.5634], ["O", 0.5694, 0.252, 0.3138], ["Si", 0.8462, 0.3613, 0.3992], ["O", 0.7095, 0.9447, 0.3699], ["O", 0.2502, 0.3307, 0.6141], ["O", 0.6189, 0.7121, 0.7311], ["O", 0.9911, 0.3863, 0.3754], ["O", 0.769, 0.346, 0.5496], ["O", 0.8863, 0.3858, 0.2512], ["Zr", 0.369, 0.7833, 0.5659], ["Si", 0.153, 0.4363, 0.3896], ["O", 0.8726, 0.433, 0.8491], ["O", 0.1138, 0.1628, 0.8804], ["Zr", 0.0136, 0.75, 0.7352], ["O", 0.9438, 0.2336, 0.825], ["O", 0.1714, 0.9497, 0.7317], ["Si", 0.6377, 0.8345, 0.5125], ["O", 0.4375, 0.5426, 0.6645], ["O", 0.0368, 0.0517, 0.3395], ["Si", 0.7996, 0.471, 0.2436], ["O", 0.8419, 0.1731, 0.509], ["O", 0.4242, 0.4927, 0.4445], ["O", 0.5691, 0.9037, 0.8701], ["O", 0.4688, 0.0763, 0.8679], ["O", 0.6638, 0.1073, 0.8033], ["O", 0.6564, 0.4035, 0.8006], ["O", 0.6542, 0.2649, 0.7219], ["O", 0.414, 0.0518, 0.2536], ["Zr", 0.5081, 0.4952, 0.5115], ["Si", 0.2932, 0.9808, 0.4183], ["Si", 0.5608, 0.2026, 0.2582], ["O", 0.636, 0.8252, 0.455], ["Si", 0.3325, 0.0482, 0.532], ["O", 0.1657, 0.4461, 0.6796], ["Si", 0.2002, 0.2476, 0.5629], ["H", 0.5538, 0.918, 0.2141], ["H", 0.9532, 0.2196, 0.1883], ["H", 0.9353, 0.671, 0.2061], ["H", 0.0638, 0.1998, 0.2549], ["H", 0.0746, 0.1315, 0.9124], ["H", 0.4342, 0.6094, 0.9171], ["H", 0.1836, 0.0502, 0.8604], ["H", 0.8185, 0.6552, 0.8903]]}, "structure_after_r2scan": {"lattice_angstrom": [[10.97, 0.0, 0.0], [-5.485, 9.5, 0.0], [0.0, 0.0, 27.687]], "sites_fractional": [["W", 0.2055, 0.6502, 0.0553], ["S", 0.8706, 0.3167, 0.9996], ["S", 0.8714, 0.3175, 0.1124], ["W", 0.3715, 0.9835, 0.0558], ["S", 0.0383, 0.6499, 0.9986], ["S", 0.0397, 0.6506, 0.1118], ["W", 0.2051, 0.1499, 0.0554], ["S", 0.8713, 0.8162, 0.999], ["S", 0.8722, 0.8166, 0.1124], ["W", 0.3713, 0.4829, 0.0559], ["S", 0.0374, 0.1494, 0.9989], ["S", 0.0386, 0.1497, 0.112], ["W", 0.5381, 0.8169, 0.0559], ["S", 0.2048, 0.4826, 0.9991], ["S", 0.2048, 0.4836, 0.1124], ["W", 0.5377, 0.3162, 0.0552], ["S", 0.2054, 0.9834, 0.9987], ["S", 0.2047, 0.9835, 0.1123], ["W", 0.7054, 0.6493, 0.056], ["S", 0.3712, 0.3169, 0.9986], ["S", 0.3715, 0.316, 0.1123], ["W", 0.8709, 0.9827, 0.0557], ["S", 0.5399, 0.6499, 0.0], ["S", 0.5383, 0.6497, 0.1127], ["W", 0.7044, 0.1496, 0.056], ["S", 0.3723, 0.8183, 0.9992], ["S", 0.3711, 0.8165, 0.1125], ["W", 0.8713, 0.4839, 0.0557], ["S", 0.5383, 0.1493, 0.9989], ["S", 0.5377, 0.1503, 0.1125], ["W", 0.0388, 0.8169, 0.0554], ["S", 0.705, 0.4833, 0.9987], ["S", 0.7027, 0.481, 0.1118], ["W", 0.0383, 0.317, 0.0556], ["S", 0.7044, 0.9833, 0.9991], ["S", 0.7047, 0.9832, 0.1127], ["Si", 0.2256, 0.7307, 0.3527], ["O", 0.4061, 0.6723, 0.8192], ["O", 0.5272, 0.4029, 0.3798], ["Si", 0.8645, 0.0883, 0.5491], ["O", 0.9228, 0.1988, 0.2193], ["O", 0.1511, 0.2578, 0.2726], ["O", 0.557, 0.4038, 0.5634], ["O", 0.1868, 0.3333, 0.3655], ["Si", 0.2961, 0.5274, 0.7932], ["Si", 0.2823, 0.4844, 0.6379], ["O", 0.5081, 0.8899, 0.6233], ["Si", 0.7603, 0.8431, 0.7104], ["O", 0.1395, 0.977, 0.4069], ["O", 0.4115, 0.2052, 0.7621], ["O", 0.1478, 0.4349, 0.4469], ["Si", 0.7017, 0.085, 0.3471], ["O", 0.0197, 0.3437, 0.8995], ["Si", 0.3159, 0.9486, 0.8443], ["O", 0.813, 0.9848, 0.7434], ["O", 0.0475, 0.6126, 0.7028], ["O", 0.5661, 0.6879, 0.5386], ["Si", 0.5027, 0.5519, 0.7159], ["Si", 0.5789, 0.1588, 0.6757], ["Si", 0.6031, 0.0673, 0.8575], ["O", 0.5395, 0.908, 0.5277], ["O", 0.0298, 0.155, 0.5602], ["O", 0.7831, 0.0875, 0.5984], ["Si", 0.4145, 0.7596, 0.8672], ["O", 0.856, 0.5904, 0.1998], ["Si", 0.563, 0.5319, 0.4159], ["Si", 0.7997, 0.5249, 0.8279], ["Si", 0.3361, 0.0403, 0.7433], ["Si", 0.9034, 0.6279, 0.3422], ["O", 0.3513, 0.9479, 0.7869], ["O", 0.7338, 0.8818, 0.6568], ["O", 0.9385, 0.3415, 0.7307], ["O", 0.6414, 0.6805, 0.3857], ["O", 0.8136, 0.5798, 0.2923], ["Si", 0.8706, 0.3397, 0.511], ["O", 0.2771, 0.8442, 0.3968], ["O", 0.2507, 0.6025, 0.3686], ["Si", 0.0799, 0.4881, 0.7177], ["O", 0.2914, 0.8008, 0.8665], ["O", 0.1745, 0.5446, 0.7672], ["O", 0.7333, 0.1797, 0.8912], ["O", 0.9243, 0.7814, 0.3534], ["O", 0.2881, 0.6023, 0.6036], ["O", 0.4181, 0.1254, 0.3939], ["O", 0.5963, 0.2367, 0.626], ["O", 0.3813, 0.4848, 0.7568], ["O", 0.311, 0.2098, 0.3276], ["O", 0.6265, 0.3677, 0.2315], ["Si", 0.1658, 0.2139, 0.3267], ["Si", 0.6697, 0.9743, 0.6354], ["Si", 0.5709, 0.3355, 0.7523], ["Si", 0.7116, 0.8412, 0.4062], ["O", 0.5505, 0.0131, 0.3208], ["O", 0.6787, 0.0842, 0.6815], ["O", 0.575, 0.4539, 0.7171], ["O", 0.846, 0.3827, 0.4579], ["O", 0.501, 0.153, 0.5381], ["O", 0.1769, 0.9579, 0.8538], ["Si", 0.4377, 0.9359, 0.2777], ["O", 0.2872, 0.6486, 0.5092], ["O", 0.655, 0.5364, 0.4637], ["O", 0.4211, 0.0481, 0.6938], ["O", 0.2642, 0.1537, 0.5472], ["O", 0.827, 0.1629, 0.3067], ["Si", 0.4553, 0.2507, 0.3553], ["Si", 0.0833, 0.2849, 0.8574], ["Si", 0.996, 0.934, 0.3792], ["O", 0.3887, 0.6601, 0.9134], ["O", 0.723, 0.2082, 0.3849], ["O", 0.4837, 0.8636, 0.2358], ["Si", 0.607, 0.2898, 0.5689], ["Si", 0.8772, 0.3033, 0.8682], ["Si", 0.8287, 0.2346, 0.2558], ["O", 0.7459, 0.589, 0.8701], ["O", 0.2566, 0.3884, 0.524], ["O", 0.6661, 0.1609, 0.2382], ["O", 0.8208, 0.4973, 0.3797], ["O", 0.8782, 0.9139, 0.4184], ["O", 0.3043, 0.0045, 0.4761], ["Si", 0.1845, 0.4849, 0.5018], ["O", 0.3021, 0.8092, 0.3029], ["O", 0.9149, 0.6458, 0.7932], ["Zr", 0.7948, 0.1543, 0.7508], ["O", 0.0621, 0.6584, 0.338], ["O", 0.8724, 0.7889, 0.7071], ["O", 0.796, 0.9294, 0.5299], ["O", 0.2245, 0.3981, 0.832], ["O", 0.0335, 0.4341, 0.5288], ["O", 0.2799, 0.9128, 0.5644], ["O", 0.5677, 0.2618, 0.3145], ["Si", 0.8423, 0.3691, 0.3998], ["O", 0.7041, 0.9519, 0.3698], ["O", 0.2461, 0.3328, 0.6135], ["O", 0.6148, 0.7123, 0.7311], ["O", 0.9863, 0.3923, 0.376], ["O", 0.7677, 0.3508, 0.5507], ["O", 0.8783, 0.4011, 0.256], ["Zr", 0.3672, 0.7879, 0.5658], ["Si", 0.1488, 0.4436, 0.3891], ["O", 0.8703, 0.4378, 0.8514], ["O", 0.1034, 0.1566, 0.8767], ["Zr", 0.0132, 0.754, 0.7347], ["O", 0.9363, 0.2358, 0.8237], ["O", 0.1697, 0.9551, 0.733], ["Si", 0.6326, 0.8401, 0.5119], ["O", 0.4346, 0.5425, 0.6643], ["O", 0.0328, 0.0597, 0.3409], ["Si", 0.7908, 0.4842, 0.2455], ["O", 0.8394, 0.179, 0.5087], ["O", 0.4226, 0.5006, 0.4454], ["O", 0.5658, 0.9064, 0.8682], ["O", 0.4614, 0.0754, 0.8679], ["O", 0.6575, 0.1131, 0.8026], ["O", 0.658, 0.4072, 0.8007], ["O", 0.6527, 0.2674, 0.7219], ["O", 0.4119, 0.0621, 0.2538], ["Zr", 0.5063, 0.5024, 0.5119], ["Si", 0.2879, 0.9873, 0.4184], ["Si", 0.5582, 0.2134, 0.2587], ["O", 0.6263, 0.8278, 0.4544], ["Si", 0.3319, 0.0528, 0.5321], ["O", 0.1632, 0.449, 0.679], ["Si", 0.1976, 0.2518, 0.5619], ["H", 0.5595, 0.9304, 0.2158], ["H", 0.9633, 0.2596, 0.1918], ["H", 0.9293, 0.6837, 0.2081], ["H", 0.0633, 0.2135, 0.2549], ["H", 0.0642, 0.1219, 0.9085], ["H", 0.441, 0.6113, 0.9151], ["H", 0.1729, 0.0435, 0.8582], ["H", 0.8161, 0.6673, 0.8883]]}, "definitions": "The barrier for holes is the channel's valence edge less the insulator's, and that for electrons is the insulator's conduction edge less the channel's. By our own rule, the glass's valence edge passes over one filled level for every 20 anions, which in oxides usually puts it 0.2 to 0.7 eV under the highest, and with nitrogen can put it further. Its conduction edge passes over up to as many empty levels that are spread over fewer than ten atoms.", "run_times": ["r²SCAN and HSE06 on the channel in our DFT code, 2 runs (3 to 12 atoms): 22 to 28 s each on 16 vCPUs (AMD EPYC, Intel Xeon).", "melt, quench and vibrations of the glass with PET-MAD, 6 runs (114 atoms): 2,374 to 2,482 s each on 4 vCPUs (AMD EPYC).", "r²SCAN relaxation of the glass in our DFT code, 6 runs (114 atoms): 124 to 277 s each on 16 vCPUs (AMD EPYC, Intel Xeon).", "levels of the glass in our DFT code, once with HSE06 and twice with dielectric-dependent PBE0, 6 runs (114 atoms): 188 to 464 s each on 16 vCPUs (AMD EPYC, Intel Xeon).", "melt and quench of the film with PET-MAD, 16 runs (135 atoms): 1,825 to 2,632 s each on 4 vCPUs (AMD EPYC).", "relaxation of the sheet on the film with PET-MAD and D3, 16 runs (171 atoms): 343 to 940 s each on 4 vCPUs (AMD EPYC).", "r²SCAN+rVV10 relaxation of the stack in our DFT code, 16 runs (171 atoms): 66 to 147 s each on 16 vCPUs (AMD EPYC, Intel Xeon)."]}